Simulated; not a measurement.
{"formula": "CaMgSi2O6", "space_group": "C2/c", "property": "lattice thermal conductivity", "of": {"temperature_K": 300}, "method": {"name": "harmonic phonons by finite displacements in r²SCAN", "program": "Our DFT code for the forces and phonopy 4.13 for the interpolation, with our own scripts for the force constants and sums", "known_error": "In our tests of r²SCAN, 11 of 136 crystals with a measured structure had an imaginary mode, and in 7 crystals whose lowest mode was at 20i to 73i cm⁻¹, VASP's lay within 9 cm⁻¹ of it."}, "notes": ["Wavevectors q are in the reciprocal axes of the conventional cell.", "The remaining notes are on the crystal's structure and ground state.", "The gap in r²SCAN is typically 20 to 30% too narrow, by our tests."], "structure": {"cell": {"a": 10.012, "b": 9.699, "c": 5.505, "beta": 110.84}, "sites": [["Ca", "4e", 0, 0.107, 0.25], ["Mg", "4e", 0, 0.7601, 0.25], ["Si", "8f", 0.1996, 0.417, 0.1987], ["O", "8f", 0.1143, 0.2751, 0.1114], ["O", "8f", 0.1272, 0.096, 0.6861], ["O", "8f", 0.1547, 0.4882, 0.4315]], "relaxed_in": "r²SCAN", "starting_structure": "a calculated one from the Materials Project"}, "values": {"conductivity_W_per_m_K": null}, "ground_state": {"method": "r²SCAN", "program": "our DFT code", "energy_above_hull_meV_per_atom": 80, "magnetic_order": "none"}, "notes_on_the_results": {"notes": ["No conductivity was calculated, since the Boltzmann equation needs every phonon to be real.", "There are imaginary modes at 1 of the 6 wavevectors that were calculated. The lowest calculated mode is 46i cm⁻¹ at the zone-boundary point q = (1, 0, 0). It has 83% of its kinetic energy on O. O moves furthest. So the crystal would distort at 0 K, unless zero-point motion prevents it. Heat can make such a structure stable, which harmonic phonons can't show.", "The remaining notes are on the crystal's structure and ground state.", "The crystal lies 80 meV per atom above another structure of this formula, a measured one (COD 1000007) in space group C2/c too but with its atoms arranged differently."]}, "run_times": {"this_property": ["Our DFT code, r²SCAN single point (20 atoms, 4×4×4 k-mesh): 21 s on 4 vCPUs (AMD EPYC).", "Our DFT code, r²SCAN single point, 140 runs: from 8 s (20 atoms, 4×4×4 k-mesh) to 47 s (40 atoms, 32 k-points) on 16 vCPUs, summing to 41 min.", "Our DFT code, r²SCAN DFPT permittivity and Born charges with their ground state (20 atoms, 36 k-points, further k-points of its own for the field's response): 23 s on 16 vCPUs (Intel Xeon).", "phonopy, phonon spectrum and thermal properties from given force constants (20 atoms): 17 s on 4 vCPUs (Intel Xeon).", "phonopy, phonon density of states from given force constants (20 atoms): 5 s on 4 vCPUs (Intel Xeon).", "Together these used 11 vCPU-hours."]}}